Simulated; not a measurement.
{"formula": "Sr2PdCu4Sb3", "space_group": "P-4m2", "property": "orbital make-up of the electronic states", "method": {"name": "r²SCAN, with Löwdin's projections of the states", "program": "our DFT code", "known_error": "In our tests on 61 crystals, our DFT code and VASP agreed within 0.05 eV on a centre and 1 point on a share nine times in ten, but another choice of orbitals often changes a share by 10 to 60% of itself, and typically moves a centre by 0.1 eV, or by 0.3 for an early metal's d and 0.7 for a metal's p."}, "notes": ["Our DFT code projects the states on free atoms' orbitals, made orthogonal by Löwdin's method, and our own script averages over energy, so counts and shares are approximate.", "A shell's centre is the mean energy of the middle 80% of its filled states, over all its element's atoms, and its marks are the means around their 10% and 90% points. Its count includes its share of the bonds, so a formally empty shell has one too.", "Energies are from the Fermi level, and states are counted down to −12 eV, or −17 for Sb 5s and Sb 5p. A shell may have gaps between its marks, so its centre is a mean and needn't be a level. Weight in a distant band can pull a mark far out, and the centre too.", "Densities of states are of both spins, and are converged to about 5%, except beside narrow peaks and in dips. Those at the Fermi level are averaged over about 0.1 eV, so beside a steep edge they take in its tail.", "The rest of the states lies in shells that aren't named, such as most elements' outer s, or in no orbital, as between the atoms. Most metals' empty p shells aren't projected on, so their neighbours' counts and shares take in part of that weight.", "The empty d shell of Sr is projected on for the shares, and not for the counts.", "The d shell of Sr is wide enough to take in part of the neighbours' states, so its weight at the Fermi level can be too high.", "These states are calculated without spin–orbit coupling, which would split Sb 5p."], "structure": {"cell": {"a": 4.428, "c": 10.719}, "sites": [["Sr", "2g", 0, 0.5, 0.2471], ["Pd", "1a", 0, 0, 0], ["Cu", "1c", 0.5, 0.5, 0.5], ["Cu", "1d", 0, 0, 0.5], ["Cu", "2g", 0, 0.5, 0.8734], ["Sb", "1b", 0.5, 0.5, 0], ["Sb", "2g", 0, 0.5, 0.634]], "relaxed_in": "r²SCAN", "starting_structure": "a calculated one from the Alexandria database"}, "values": {"filled_shells": {"Pd 4d": {"electrons_per_atom": 9.6, "centre_eV": -2.51, "lower_mark_eV": -4.1, "upper_mark_eV": -1.2}, "Cu 3d": {"electrons_per_atom": 9.8, "centre_eV": -3.05, "lower_mark_eV": -4.0, "upper_mark_eV": -1.9}, "Sb 5s": {"electrons_per_atom": 1.7, "centre_eV": -9.81, "lower_mark_eV": -10.7, "upper_mark_eV": -4.9}, "Sb 5p": {"electrons_per_atom": 4.3, "centre_eV": -3.13, "lower_mark_eV": -5.3, "upper_mark_eV": -0.7}}, "states_at_the_fermi_level_per_eV_per_atom": 0.23, "mean_states_per_eV_per_atom_in_ranges_from_the_fermi_level": {"−1.5 to 0 eV": 0.57, "−0.3 to 0 eV": 0.31, "0 to 0.3 eV": 0.22, "0 to 1.5 eV": 0.25}, "shares_at_the_fermi_level_percent": {"Sb 5p": 46, "Cu 3d": 18, "Sr 4d": 14, "Pd 4d": 8, "Sb 5s": 2, "the rest": 11}, "states_at_the_fermi_level_per_eV_per_atom_of_its_element": {"Sr 4d": 0.16, "Pd 4d": 0.19, "Cu 3d": 0.11, "Sb 5s": 0.015, "Sb 5p": 0.36}}, "ground_state": {"method": "r²SCAN", "program": "our DFT code", "energy_above_hull_meV_per_atom": 65, "magnetic_order": "none"}, "notes_on_the_results": {"notes": ["Within 1.5 eV of the Fermi level the density of states, per eV and atom and averaged over about 0.1 eV, is highest (1.13) at −1.45 eV. Within 1.5 eV of the Fermi level it is lowest (0.19) at the upper end of that range."]}, "run_times": {"this_property": ["Our DFT code, r²SCAN single point with density of states, 2 runs (10 atoms, 256 k-points, 1,350-point k-mesh for the density of states): 26 to 57 s each on 16 vCPUs.", "Of these, the runs added for the analysis of the shells (methods run: r²SCAN) used 15 vCPU-minutes.", "Of these, the runs added for the analysis of the Fermi level (methods run: r²SCAN) used 6.9 vCPU-minutes.", "A calculation may also rest on runs that weren't added for it."]}}